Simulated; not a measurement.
{"formula": "CoTe2", "space_group": "Pa-3", "property": "magnetocrystalline anisotropy and orbital moments", "method": {"name": "r²SCAN with spin–orbit coupling, by second variation with a local stand-in for r²SCAN's exchange–correlation kernel in the spins' response", "program": "dft", "known_error": "We haven't tested its orbital moments against measurements."}, "notes": ["Orbital moments are means over a site's atoms, within atomic spheres, in second variation, and positive where parallel to the atom's spin.", "The finest k-mesh has 128 points, with 146 empty bands and a smearing of 0.1 eV.", "The remaining notes are on the crystal's structure and ground state.", "A real form can lie above another if it is made at high pressure or temperature. DFT can also misrank two forms, as r²SCAN puts rutile above anatase, and hcp Co above bcc.", "r²SCAN can give a metal moments that are too large, or that the real one lacks, and can choose the wrong order."], "values": {"anisotropy_constant_MJ_per_m3": null, "spin_magnetisation_T": 0.17, "orbital_moments_μB": {"spins along a": {"Co": 0.066, "Te": 0.009}}}, "structure": {"cell": {"a": 6.376}, "sites": [["Co", "4a", 0, 0, 0], ["Te", "8c", 0.3704, 0.3704, 0.3704]], "relaxed_in": "r²SCAN", "starting_structure": "a calculated one from the Materials Project"}, "ground_state": {"method": "r²SCAN", "program": "dft", "energy_above_hull_meV_per_atom": 22, "magnetic_order": "ferromagnetic"}, "notes_on_the_results": {"notes": ["Spin–orbit coupling is added to the collinear state by second variation. In r²SCAN the spin moments within atomic spheres are Co 1.12, Te −0.04 μB.", "The crystal and its order are cubic, so to second order in the coupling no direction is favoured. The fourth-order constant that is left isn't calculated. In a metal it is usually some hundredths of a MJ/m³, but can be much more where an atom has a large orbital moment.", "The remaining notes are on the crystal's structure and ground state.", "The crystal lies 22 meV per atom above another structure of this formula, a measured one (COD 1011357) in space group Pnnm."]}, "run_times": {"this_property": ["r²SCAN single point with force-theorem magnetic anisotropy (12 atoms, 128 k-points, spin-polarised): 1.9 min on 4 vCPUs (AMD EPYC)."]}}